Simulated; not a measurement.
{"formula": "ZnGaSn2", "space_group": "P4/mmm", "property": "optical response and colour of a metal", "method": {"name": "r²SCAN", "program": "dft", "known_error": "In our tests on 21 metals, its reflectance near 633 nm missed the measured one by 4 percentage points in the median, but by 19 to 28 in copper, TiN and AuAl₂, and in an earlier test by 38 in VN."}, "notes": ["The spectrum is that of independent particles, without local fields or spin–orbit coupling. The free electrons' damping isn't calculated, but taken as 0.1 eV. The transitions between bands are smeared by 0.1 eV, and their lifetimes, which would smooth peaks and dips, are left out.", "A reflectance is a flat surface's at normal incidence, and the colour is that of its mirror reflection in daylight. They and ε are means over polarisations. The film is free-standing and has that mean ε, and the sunlight is AM1.5G. The sphere is far smaller than the wavelength, and a value for a range is a mean over photon energy.", "The lowest plasmon is taken as the first energy at which ε₁ rises through zero with an ε₂ under 2, or under 5 if that zero is sharp. The strongest peak of energy loss can lie far higher. Over 8 eV ε₁ often grazes zero, so the plasmon can be many eV wide, and another zero could have counted. Its energy hasn't been tested against measurement.", "The remaining notes are on the crystal's structure and ground state.", "r²SCAN puts grey tin, the reference for Sn, about 0.1 eV per atom too far below white tin, the metal (against the real difference in Mehl et al., arXiv:2010.07168). So a metal's formation energy can be about 0.1 eV too high for each Sn atom, as our fit to measured intermetallics also finds, with a wide scatter. That changes its energy above the hull only where elemental Sn is a competing phase."], "values": {"unscreened_plasma_energy_of_free_electrons_eV": 10.6, "least_unscreened_plasma_energy_over_polarisations_eV": 10.04, "polarisation_of_plasmon_and_onset": "none, as they are those of the mean ε", "lowest_plasmon_eV": 13.37, "interband_onset_eV": null, "reflectance_percent": {"450 nm": 89, "550 nm": 87, "633 nm": 89, "650 nm": 89}, "permittivity_at_633_nm": {"ε1": -48, "ε2": 20}, "interband_ε2": {"0.5 eV": 124, "0.75 eV": 68, "1 eV": 53, "1.25 eV": 58, "1.5 eV": 40, "2 eV": 18, "3 eV": 6.4, "5 eV": 1.3}, "plasmonic_quality_−ε1/ε2_at_633_nm": 2.3, "colour_CIELAB": {"L*": 95, "a*": 1, "b*": -1, "C*": 1}, "sunlight_absorbed_by_an_opaque_piece_percent": 11, "daylight_through_a_10_nm_film_percent": 10, "width_of_hyperbolic_range_eV": 0.0, "absorption_of_a_small_sphere_in_water_um2_per_um3": {"400 to 700 nm": 3.3, "700 to 1350 nm": 0.96}, "mean_interband_ε2_from_800_to_2500_nm": 62}, "structure": {"cell": {"a": 4.672, "c": 4.035}, "sites": [["Zn", "1a", 0, 0, 0], ["Ga", "1c", 0.5, 0.5, 0], ["Sn", "2e", 0, 0.5, 0.5]], "relaxed_in": "r²SCAN", "starting_structure": "a calculated one from the Alexandria database"}, "ground_state": {"method": "r²SCAN", "program": "dft", "energy_above_hull_meV_per_atom": 245, "magnetic_order": "none"}, "notes_on_the_results": {"notes": ["The free electrons' plasma energy is 10.60 eV (10.9 across c and 10.0 along c). With the transitions between bands, the lowest plasmon lies at 13.37 eV, where the mean ε₁ rises through zero and ε₂, with the free electrons' part, is 0.20.", "The mean ε₂ of the transitions between bands is already over 1 at 0.3 eV, the lowest energy that is looked at, so no onset is given. A clear window, in which it stays under 1 just above the plasmon, is looked for only where the plasmon lies under 5 eV.", "At 633 nm, depending on the polarisation, it reflects 92% across c and 84% along c, a contrast of 8 points.", "The absorption of a small sphere of it in water has no strong, clear peak between 0.5 and 5 eV, but rises to 37 μm² per μm³ by 5 eV. The sphere's plasmon needs ε₁ near −3.5 and a small ε₂."]}, "run_times": {"this_property": ["r²SCAN single point with independent-particle optics (4 atoms, 686 k-points, 54 bands, k·p interpolation between the k-points): 62 s on 4 vCPUs (Intel Xeon)."]}}